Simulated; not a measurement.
{"material": "amorphous SiO₂/largely crystalline HfO₂ with an oxide layer of Y", "family": "dipole layers between amorphous silica and largely crystalline hafnia", "design": {"dopant": "Y", "codopant": null, "share": 50}, "added_cations_1e14_per_cm2": {"Y": 7.26}, "method": "Learned potentials made this structure. NEP89 quenched the two films, and PET-MAD relaxed them, and then, with every mass set to 25 u, melted the middle of the stack at 5000 K, held it at 3200 K for 4.5 ps, cooled it to 1400 K in 9 ps and then to 100 K, and relaxed it. r²SCAN at 500 eV (PAW, Γ point, dipole correction) then relaxed it for up to 12 steps, towards 0.12 eV/Å. Atoms tagged 0 stayed where the potentials put them, and those tagged 2 moved as one body. The undoped stacks' and crystalline oxides' values were calculated beforehand in the DFT code, with the same PAW files. A threshold shift is the vacuum step of a blank, which is the same stack with a layer of HfO₂, less this stack's.", "check_against_measurements": "This method missed its check: for six elements, differences between mean shifts were 0.32 V off, where 0.25 was allowed and predicting no change gives 0.44. That supports a large change's direction, and not its size. The other quantities are unchecked. Measured with Y alone, in other stacks: −0.14 V for 0.1 nm of its oxide, and −0.22 V for 0.7 nm (Zheng et al., IEEE Transactions on Electron Devices, 2022).", "limits": "There is no silicon channel, gate metal or fixed charge, and the layer was put at the interface by hand. The potentials have no explicit long-range electrostatics. PET-MAD's energies favour large dipoles more than r²SCAN's do, so it probably exaggerates differences between layers. The slab's free faces can set its gap. The melt's height is fixed by an assumed volume for each oxide, which the added thickness mostly repeats.", "note": "This is one small glass. Its step scatters from glass to glass by 0.6 to 1.2 V, depending on the layer, so only the mean of many is a prediction. A state's shares are as the DFT code divides it among the atoms, and another division would give other shares.", "zero_of_the_shifts": "The blank only adds HfO₂ to HfO₂, which should shift nothing, yet its vacuum step lies 0.26 ± 0.05 V from that of the stack with no layer, for an unknown cause. So the zero of these shifts is unsure by about that much, and those from the blank were mostly more negative than the measured ones.", "threshold_shift_of_all_cells_V": {"mean": -0.468, "standard_error": 0.07, "cells": 128, "mean_from_the_stack_with_no_layer": -0.203}, "r2SCAN": {"vacuum_step_hafnia_less_silica_eV": -0.118, "slab_gap_eV": 4.148, "highest_filled_state_shares": {"O": 0.94, "Si": 0.0, "Hf": 0.04, "Y": 0.02}, "lowest_empty_state_shares": {"O": 0.63, "Si": 0.11, "Hf": 0.1, "Y": 0.15}, "threshold_shift_V": -1.247, "largest_force_left_eV_per_angstrom": 0.859, "dopants": {"Y": {"effective_coordination_number": 5.59, "oxygen_bond_angstrom": 2.285, "share_of_its_oxygens_on_Si": 0.44, "share_of_its_oxygens_on_Hf": 0.65}}, "Si_O_Si_bridges": 40, "oxygens_on_one_Si": 16, "O_O_bonds": 0}, "structure_from_the_learned_potentials": {"cell_angstrom": [10.5, 10.5, 29.0], "elements": "O O O O O Si Si O Si Si Si Si O O O O O O Si O O O Si O Si Si O Si Si O O O O O O Si O O O O Si O O O O Si Si Si O O O Si Si Si O O O O O O O Si O O O Si O O Si Si O O Hf O O O Hf Hf O O O O Hf O O Hf O O Hf O Hf O O O Hf O O O O O Hf Hf O O O O O O O Hf O O O O O O O Hf Hf Hf Hf O O O O O Hf O O Hf Hf O O Hf Hf O O Hf Hf O Hf Hf O O O Y Y Y O O O O O Y Y Y O Y Y O O O O O", "tags": "00011101110100101100001110110011101000110001010010101100001001111000111112211211212111211122221112222112222221121112112221112222221211211211122111111111111111111111", "positions_angstrom": [[0.65, 7.372, 8.543], [7.923, 1.244, 8.772], [8.606, 9.774, 5.759], [1.828, 5.247, 13.258], [3.434, 9.424, 9.842], [6.502, 6.488, 9.805], [7.054, 9.508, 6.201], [3.304, 6.954, 10.636], [8.095, 2.812, 9.136], [6.166, 1.68, 11.106], [3.577, 5.791, 7.134], [4.02, 9.399, 13.765], [9.646, 9.429, 8.066], [1.666, 3.479, 5.207], [9.147, 8.148, 10.405], [0.365, 2.667, 7.305], [9.8, 5.262, 12.281], [3.158, 4.411, 11.062], [6.63, 6.561, 6.937], [2.725, 1.775, 6.828], [2.504, 6.864, 6.535], [7.392, 6.573, 8.381], [3.289, 1.486, 12.437], [2.328, 0.934, 11.215], [8.805, 8.616, 16.929], [6.426, 0.661, 8.509], [5.734, 0.601, 9.95], [10.006, 2.389, 14.605], [10.016, 9.482, 6.498], [9.395, 3.806, 5.434], [9.242, 3.015, 10.244], [7.544, 5.836, 10.864], [5.735, 7.896, 10.252], [0.58, 0.2, 6.315], [8.992, 9.671, 13.05], [1.262, 1.297, 7.318], [8.175, 3.65, 7.747], [7.003, 2.709, 5.508], [10.414, 4.062, 14.598], [5.257, 5.423, 9.726], [0.353, 3.848, 6.158], [1.536, 0.612, 8.747], [5.041, 6.431, 7.225], [4.794, 1.879, 11.92], [3.737, 4.37, 6.388], [3.098, 4.412, 12.706], [5.783, 1.675, 5.817], [3.136, 2.977, 5.823], [10.292, 8.979, 16.446], [4.432, 2.27, 5.09], [3.278, 0.343, 13.563], [7.929, 3.869, 6.16], [3.652, 5.515, 10.0], [2.11, 10.338, 10.034], [6.676, 9.743, 7.774], [6.801, 7.912, 6.032], [5.627, 1.62, 7.451], [6.175, 0.134, 5.375], [6.757, 3.035, 10.233], [0.434, 5.36, 6.775], [0.163, 8.031, 6.082], [10.245, 8.519, 9.324], [0.748, 9.463, 10.355], [10.24, 1.986, 13.036], [7.405, 1.253, 12.029], [0.928, 6.899, 6.988], [2.892, 5.455, 8.565], [7.207, 5.324, 6.05], [4.206, 8.283, 10.756], [0.25, 5.325, 13.606], [10.492, 6.834, 14.13], [4.412, 5.005, 13.391], [8.242, 4.187, 11.707], [1.524, 0.124, 21.897], [10.269, 8.229, 23.907], [6.76, 9.691, 19.799], [6.171, 5.514, 14.214], [3.272, 1.54, 22.381], [8.444, 9.835, 17.99], [1.529, 7.4, 18.26], [6.773, 0.17, 23.852], [5.546, 9.626, 14.196], [10.27, 6.789, 22.384], [2.866, 5.775, 16.428], [5.019, 1.942, 18.372], [8.521, 3.231, 19.755], [5.02, 7.903, 22.094], [3.299, 7.152, 20.236], [1.508, 8.698, 19.806], [4.961, 7.382, 18.16], [5.021, 9.376, 23.482], [8.532, 5.375, 21.898], [3.271, 0.171, 23.854], [8.518, 7.901, 22.096], [3.328, 0.683, 18.745], [3.359, 8.551, 14.987], [6.777, 1.839, 20.285], [6.767, 8.229, 23.91], [5.021, 2.655, 22.09], [6.772, 5.42, 23.853], [5.021, 4.126, 23.481], [1.362, 3.15, 19.964], [0.22, 5.69, 16.716], [10.274, 5.42, 23.857], [3.271, 5.421, 23.855], [3.272, 8.231, 23.908], [8.532, 0.123, 21.898], [1.523, 5.373, 21.898], [10.273, 0.169, 23.855], [10.271, 5.842, 18.666], [10.336, 1.849, 20.196], [8.521, 2.652, 22.095], [1.72, 4.754, 18.71], [10.222, 7.178, 20.271], [6.784, 7.208, 20.219], [1.52, 7.902, 22.097], [8.636, 4.718, 18.286], [3.276, 6.117, 18.358], [3.27, 6.791, 22.383], [6.769, 6.79, 22.384], [1.521, 9.376, 23.483], [6.819, 4.299, 19.967], [4.802, 9.879, 18.163], [3.299, 9.719, 20.177], [5.026, 0.128, 21.897], [10.273, 2.979, 23.905], [8.522, 9.375, 23.483], [6.769, 2.98, 23.906], [1.524, 2.652, 22.093], [1.524, 4.125, 23.482], [8.525, 8.649, 19.913], [3.273, 2.98, 23.907], [8.418, 1.919, 18.244], [5.185, 3.188, 19.95], [6.77, 1.542, 22.382], [10.232, 4.334, 20.11], [8.684, 7.413, 18.105], [8.524, 4.125, 23.482], [5.032, 8.553, 19.848], [7.713, 8.551, 15.771], [6.751, 0.703, 18.312], [10.272, 1.539, 22.381], [5.022, 5.376, 21.896], [3.258, 2.143, 20.311], [2.759, 2.858, 13.098], [7.492, 0.136, 14.464], [10.399, 0.682, 17.85], [1.366, 7.464, 15.913], [4.588, 4.687, 18.755], [1.732, 2.189, 18.2], [1.789, 10.054, 18.184], [8.538, 1.911, 15.006], [0.499, 1.966, 15.84], [5.475, 8.696, 16.273], [9.536, 0.607, 11.642], [1.484, 3.96, 16.526], [7.28, 4.074, 13.36], [6.704, 5.798, 18.319], [8.855, 7.568, 12.557], [10.25, 9.652, 19.768], [6.453, 0.269, 16.42], [6.968, 7.005, 13.349], [6.196, 6.006, 16.102], [4.066, 8.728, 12.282]]}, "structure_after_r2SCAN": {"cell_angstrom": [10.5, 10.5, 29.0], "elements": "O O O O O Si Si O Si Si Si Si O O O O O O Si O O O Si O Si Si O Si Si O O O O O O Si O O O O Si O O O O Si Si Si O O O Si Si Si O O O O O O O Si O O O Si O O Si Si O O Hf O O O Hf Hf O O O O Hf O O Hf O O Hf O Hf O O O Hf O O O O O Hf Hf O O O O O O O Hf O O O O O O O Hf Hf Hf Hf O O O O O Hf O O Hf Hf O O Hf Hf O O Hf Hf O Hf Hf O O O Y Y Y O O O O O Y Y Y O Y Y O O O O O", "tags": "00011101110100101100001110110011101000110001010010101100001001111000111112211211212111211122221112222112222221121112112221112222221211211211122111111111111111111111", "positions_angstrom": [[0.65, 7.372, 8.543], [7.923, 1.244, 8.772], [8.606, 9.774, 5.759], [1.96, 5.359, 13.37], [3.49, 9.463, 9.705], [6.557, 6.449, 9.822], [7.054, 9.508, 6.201], [3.348, 7.042, 10.58], [8.038, 2.835, 9.114], [6.174, 1.812, 11.013], [3.577, 5.791, 7.134], [4.339, 9.598, 13.563], [9.646, 9.429, 8.066], [1.666, 3.479, 5.207], [9.168, 8.108, 10.39], [0.365, 2.667, 7.305], [9.983, 5.557, 12.121], [3.073, 4.516, 11.037], [6.63, 6.561, 6.937], [2.725, 1.775, 6.828], [2.504, 6.864, 6.535], [7.392, 6.573, 8.381], [3.331, 1.588, 12.36], [2.338, 0.94, 11.191], [9.323, 8.912, 16.421], [6.426, 0.661, 8.509], [5.769, 0.598, 9.97], [10.18, 2.778, 14.387], [10.016, 9.482, 6.498], [9.395, 3.806, 5.434], [9.243, 3.018, 10.16], [7.598, 5.703, 10.789], [5.808, 7.903, 10.185], [0.58, 0.2, 6.315], [9.228, 10.062, 12.71], [1.262, 1.297, 7.318], [8.175, 3.65, 7.747], [7.003, 2.709, 5.508], [10.327, 4.442, 14.461], [5.254, 5.444, 9.744], [0.353, 3.848, 6.158], [1.536, 0.612, 8.747], [5.041, 6.431, 7.225], [4.787, 2.05, 11.791], [3.737, 4.37, 6.388], [3.144, 4.489, 12.662], [5.783, 1.675, 5.817], [3.136, 2.977, 5.823], [10.826, 9.294, 16.012], [4.432, 2.27, 5.09], [3.453, 0.474, 13.503], [7.929, 3.869, 6.16], [3.66, 5.579, 9.985], [2.154, 10.319, 10.002], [6.676, 9.743, 7.774], [6.801, 7.912, 6.032], [5.627, 1.62, 7.451], [6.175, 0.134, 5.375], [6.677, 3.088, 10.048], [0.434, 5.36, 6.775], [0.163, 8.031, 6.082], [10.253, 8.513, 9.327], [0.798, 9.447, 10.32], [10.086, 2.605, 12.694], [7.474, 1.557, 11.927], [0.928, 6.899, 6.988], [2.892, 5.455, 8.565], [7.207, 5.324, 6.05], [4.294, 8.344, 10.636], [0.348, 5.637, 13.501], [10.699, 7.183, 13.909], [4.525, 4.99, 13.256], [8.55, 4.246, 11.762], [2.039, 0.455, 21.424], [10.783, 8.56, 23.434], [7.284, 9.99, 19.353], [6.275, 5.717, 14.002], [3.786, 1.871, 21.907], [8.914, 10.118, 17.468], [2.04, 7.688, 17.81], [7.288, 0.501, 23.379], [5.882, 9.899, 13.784], [10.784, 7.12, 21.91], [3.415, 6.025, 16.009], [5.538, 2.235, 17.895], [9.037, 3.524, 19.299], [5.535, 8.234, 21.62], [3.787, 7.48, 19.78], [2.013, 9.007, 19.348], [5.464, 7.677, 17.776], [5.536, 9.708, 23.009], [9.046, 5.706, 21.424], [3.785, 0.502, 23.38], [9.032, 8.232, 21.622], [3.834, 0.968, 18.284], [3.86, 8.7, 14.815], [7.279, 2.129, 19.814], [7.282, 8.56, 23.437], [5.535, 2.986, 21.617], [7.287, 5.75, 23.379], [5.536, 4.457, 23.008], [1.878, 3.434, 19.491], [0.766, 5.946, 16.283], [10.788, 5.751, 23.384], [3.786, 5.752, 23.382], [3.786, 8.562, 23.435], [9.046, 0.454, 21.424], [2.038, 5.704, 21.425], [10.788, 0.5, 23.382], [10.794, 6.12, 18.228], [10.857, 2.146, 19.713], [9.036, 2.983, 21.622], [2.244, 5.052, 18.276], [10.732, 7.486, 19.795], [7.314, 7.515, 19.761], [2.035, 8.233, 21.624], [9.145, 5.015, 17.848], [3.798, 6.408, 17.925], [3.784, 7.122, 21.909], [7.283, 7.121, 21.91], [2.036, 9.707, 23.01], [7.33, 4.582, 19.541], [5.292, 10.154, 17.77], [3.785, 10.047, 19.752], [5.54, 0.458, 21.424], [10.787, 3.31, 23.431], [9.036, 9.706, 23.009], [7.284, 3.312, 23.433], [2.038, 2.983, 21.62], [2.038, 4.456, 23.009], [9.035, 8.936, 19.43], [3.788, 3.311, 23.434], [8.926, 2.191, 17.812], [5.694, 3.466, 19.483], [7.285, 1.873, 21.908], [10.754, 4.626, 19.661], [9.197, 7.707, 17.597], [9.039, 4.456, 23.009], [5.522, 8.881, 19.429], [8.282, 8.82, 15.196], [7.258, 0.98, 17.877], [10.787, 1.87, 21.908], [5.537, 5.707, 21.423], [3.77, 2.442, 19.831], [2.746, 2.938, 13.029], [7.757, 0.537, 14.104], [10.888, 0.964, 17.386], [1.852, 7.726, 15.537], [5.106, 4.984, 18.327], [2.244, 2.499, 17.695], [2.294, 10.348, 17.738], [8.867, 2.116, 14.996], [0.956, 2.299, 15.318], [6.011, 8.842, 15.879], [9.733, 0.972, 11.332], [2.025, 4.231, 16.076], [7.503, 4.288, 13.362], [7.211, 6.098, 17.947], [8.929, 7.92, 12.612], [10.742, 9.956, 19.271], [6.835, 0.44, 16.029], [6.944, 7.208, 13.053], [6.578, 6.422, 15.784], [4.144, 8.898, 12.12]]}, "run_times": ["melt and quench of 2 cells with the learned potential PET-MAD, 64 runs (164 atoms): 2,638 to 8,267 s each on 4 vCPUs (AMD EPYC, Intel Xeon).", "r²SCAN relaxation, 128 runs (164 atoms): 107 to 719 s each on 16 vCPUs (AMD EPYC, Intel Xeon).", "HSE06 single point, 4 runs (164 atoms): 399 to 619 s each on 16 vCPUs (AMD EPYC, Intel Xeon)."]}